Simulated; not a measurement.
{"what": "Modifying a surface, as before an etch: N replaced by 3 F, on β-Si₃N₄(0001) with 6.0 F and 6.0 NH per nm²", "coverage": "3 exchanges in the cell, which is 2.0 per nm², or 1 for each (1×1) cell of the unreconstructed face", "series": "The coverage changes, through 1, 2, 3, 4 and 6 in the cell.", "method": "Plane-wave PAW DFT in our DFT code, with a smooth cutoff centred on 570 eV, a Γ-centred 2×2 mesh, a dipole correction, and Gaussian smearing of 0.02 eV, extrapolated to zero. Slabs and gases were relaxed in r²SCAN+rVV10. RPBE, rev-vdW-DF2 and HSE06 are single points on the r²SCAN+rVV10 structures and lattice, and of those only rev-vdW-DF2 has dispersion. The cell keeps the untreated lattice, so a modified layer can be strained. Energies have no zero-point, thermal or spin–orbit terms, and none is a barrier. Each slab's energy had a search for lower electronic states, spin-polarised ones included (a lighter one in HSE06). Each gas is the lowest of a few shapes, in each functional's own lowest spin, which needn't be the measured ground state.", "starting_surface": "F₉H₂₇N₆₀Si₄₅, over 149.9 Å². The slab was cut from the bulk crystal, with five atomic planes. Its lowest layers are held at the bulk's places, and their cut bonds are capped with H. Its top was annealed with the learned potential PET-MAD-S 1.6, and r²SCAN+rVV10 then chose among several forms. The crystal's own narrow channels run straight through the slab, to its held back. Its lowest empty level lies at its back.", "search": "Basin hopping with short anneals, on the learned potentials PET-MAD-XS and PET-MAD-S (1.6), which have no spin, tried 12,441 structures, with the added atoms on the surface, in its bonds and beneath it. From the lowest, 400 more were tried on another learned potential. The lowest structures at a neighbouring coverage (after a further search) were also tried here, first on a learned potential. The surface's own atoms could move, but none was added or lost beyond the exchange, which fixes only the net composition. A structure didn't count if a molecule had come off, if two like added atoms had bonded, if one lay among the held atoms, or if it stood over 6 Å above the starting top. DFT calculated 9 of them and relaxed 8, with PET-MAD-S choosing the optimiser's steps. The lowest in this cell needn't be the real surface's form, nor one that it can reach.", "known_errors": "This surface's values haven't been checked against measurements. On elemental metals, r²SCAN+rVV10 overbound 14 measured adatoms by a mean 12% of their bonds (0.41 eV), and RPBE erred by 5%. Against nine measured enthalpies of reactions among main-group gases, the bare electronic energies were off by a mean 2% (0.16 eV) in r²SCAN+rVV10, 8% in RPBE, 5% in rev-vdW-DF2 and 2% in HSE06. Against four of tungsten's fluorides, which also lack spin–orbit coupling, r²SCAN+rVV10 overbound by a mean 7% (0.9 eV). Removal energies haven't been checked against measurements, and aren't etch rates. They can jump by several eV between coverages, with how well the hole heals. Of about 1,600 whose remaining atoms another calculation also reached, a fifth were over 10% lower with the rest in its lowest known form. RPBE's removal energies can be far below the others'. In one test each on Si, TiN and HfO₂, relaxing the slabs in RPBE at its own volume raised them by 1, 5 and 19% (up to 0.65 eV), which closed under a fifth of that difference. A second search, twice as hard and from another seed, ended over 0.05 eV a cell above or below the first in 3 of 78 plain overlayers, and in 33 of 76 rebuilt layers. Those 33 differed by a median 3% of the mean reaction energy (0.04 eV), and four by over 10%. On the same structures and one k-point, VASP differed from our DFT code by a mean 0.7% in both 173 reaction energies (0.01 eV) and 100 removal energies (0.03 eV). Lower structures can still have been missed. A rebuilt layer's shift of levels depends on the structure that its search ended in, which all the methods share. In 76 such layers a second search moved it by a mean 22% (0.24 eV) in r²SCAN+rVV10, and by up to 2 eV, with a change of sign. It moved 78 plain overlayers' shifts by a mean 4%, and seven of those by 0.05 to 0.5 eV.", "lowest_structure_in_r²SCAN+rVV10": "Back bonds broken in the cell, besides those of the atoms that were exchanged: 3. Added atoms that lie beneath a neighbour: 0. Atoms other than H, N, O, S and halogens that lie over 1.2 Å from the starting places that they best match: 3 Si (up to 2.0 Å; 3 lifted by over 1.5 Å, and at most 1.8).", "reaction_energies_eV (negative is downhill)": [{"reaction": "N(surface) + 3 HF(g) → 3 F(surface) + NH₃(g)", "mean_from_the_starting_surface": {"r²SCAN+rVV10": -2.67, "RPBE": -2.1, "rev-vdW-DF2": -2.3, "HSE06": -2.26}, "methods_on_its_sign": "they agree", "mean_from_2_to_3_in_the_cell": {"r²SCAN+rVV10": -2.68, "RPBE": -2.09, "rev-vdW-DF2": -2.3, "HSE06": -2.27}}, {"reaction": "N(surface) + 3/2 F₂(g) → 3 F(surface) + 1/2 N₂(g)", "mean_from_the_starting_surface": {"r²SCAN+rVV10": -10.11, "RPBE": -9.4, "rev-vdW-DF2": -9.59, "HSE06": -9.88}, "methods_on_its_sign": "they agree"}], "taking_off_an_atom": {"about": "The energy to take one atom of the surface into the gas, alone or with ligands from within 5 Å. PET-MAD-S ranked up to 12 unlike atoms that have enough within that reach, mostly with only their own and the nearest others, and DFT relaxed what the easiest of those left behind. That had no further search, so each value is an upper bound on its reaction's energy in this cell. A lone atom was taken from a modified site. Bonds and moves are net changes, since a like atom can drop into the hole. Only these products were tried.", "from_this_surface": [{"leaves_as": "SiF₄(g)", "its_unpaired_electrons_in_r²SCAN+rVV10": 0, "energy_eV": {"r²SCAN+rVV10": 3.85, "RPBE": 2.8, "rev-vdW-DF2": 3.47, "HSE06": 3.39}, "methods_on_the_sign": "they agree", "bonds_cut": {"Si–N": 1, "Si–F": 1}, "net_bonds_gained_by_the_rest": {"Si–F": 1}, "its_ligands": "It had 3 of its 4 ligands, and took 1 from other atoms.", "atoms_tried": 10, "largest_move_of_the_rest_Å": 1.16}]}, "the_modified_layer": {"about": "All in r²SCAN+rVV10, as means over each group. For the surface's own atoms, two numbers are the values before and after the modification. Bonds are judged by distance. A back bond joins two of the starting surface's atoms, other than H and terminal groups, and counts as broken once it's 25% longer or another atom has gone into it. ICOHP (more negative for a stronger covalent bond, and not a bond energy) and the bond order ICOBI come from our DFT code's own, still provisional projection, and compare only between bonds of the same elements. Bader's charges are left out where their basins are in doubt. Löwdin's depend on the projection, and show only trends.", "added_atoms": [{"atoms": "9 F, bonded to 1 Si", "height_over_those_Å": 1.01, "Bader_charge_e": -0.86, "Löwdin_charge_e": -0.46, "F–Si": {"length_Å": 1.576, "ICOHP_eV": -9.08, "ICOBI": 0.68}}], "lowest_and_highest_added_atom_over_the_starting_top_Å": [-1.48, 1.59], "mean_distance_to_the_nearest_like_added_atom_Å": {"F": 2.71}, "the_surface's_atoms": [{"atoms": "3 Si, bonded to 1 F of the added atoms", "rise_Å": -0.04, "Bader_charge_e": [3.22, 3.26], "change_of_Löwdin_charge_e": 0.13, "back_bonds_an_atom": {"before": 4.0, "kept": 3.0, "lost_in_the_exchange": 1.0}, "kept_back_bonds": {"to": "N", "length_Å": [1.737, 1.719], "ICOHP_eV": [-8.06, -8.35], "ICOBI": [0.778, 0.8]}}, {"atoms": "3 lifted Si, bonded to 2 F of the added atoms", "rise_Å": 1.83, "Bader_charge_e": [3.27, 3.34], "change_of_Löwdin_charge_e": 0.27, "back_bonds_an_atom": {"before": 3.0, "kept": 1.0, "broken": 1.0, "lost_in_the_exchange": 1.0}, "kept_back_bonds": {"to": "N", "length_Å": [1.715, 1.703], "ICOHP_eV": [-8.2, -8.59], "ICOBI": [0.783, 0.835]}}], "broken_back_bonds_in_the_cell": 3}, "levels_eV": {"about": "The edges are the highest filled and lowest empty levels on the mesh, from the vacuum over the top face. The whole slab's are often states of its untreated back, so the upper half's take only levels with a third or more of their weight above about the starting slab's middle, and can jump by 1 eV or more as a level crosses that share. They are a thin slab's, which may be surface states, and aren't the bulk's ionisation energy or electron affinity.", "edges": {"r²SCAN+rVV10": {"before": {"whole_slab": [-6.26, -1.6], "upper_half": [-6.26, -0.93]}, "after": {"whole_slab": [-6.83, -2.15], "upper_half": [-6.83, -1.46]}}, "HSE06": {"before": {"whole_slab": [-6.92, -1.87], "upper_half": [-6.92, -0.9]}, "after": {"whole_slab": [-7.51, -2.45], "upper_half": [-7.51, -1.36]}}}, "rise_of_the_vacuum_level_over_the_held_atoms'_potential": {"r²SCAN+rVV10": 0.56, "RPBE": 0.55, "rev-vdW-DF2": 0.54, "HSE06": 0.58}}, "other_structures": {"others_that_r²SCAN+rVV10_relaxed_to_within_0.01_to_0.2_eV_a_cell": 1}, "structure": {"about": "Relaxed in r²SCAN+rVV10, in Cartesian Å, and without its 60 deepest atoms.", "cell": [[13.158, 0.0, 0.0], [-6.579, 11.395, 0.0], [0.0, 0.0, 28.0]], "added": ["F 2.38 4.98 11.85", "F 8.98 1.25 11.81", "F -4.17 8.89 11.78", "F -3.08 6.60 11.63", "F 3.54 10.38 11.60", "F 3.59 2.76 11.56", "F -1.99 6.23 8.78", "F 4.59 10.03 8.78", "F 4.60 2.43 8.78"], "others": ["Si -3.48 7.86 10.81", "Si 3.11 4.04 10.81", "Si 9.68 0.26 10.81", "F 4.40 4.85 10.40", "F 11.01 1.01 10.40", "F -2.13 8.58 10.40", "F 1.91 1.27 10.26", "F 1.92 8.87 10.25", "F 8.50 5.07 10.25", "F 0.04 5.31 10.21", "F 6.61 1.51 10.21", "F 6.61 9.11 10.21", "H -4.09 10.67 9.82", "H 9.07 3.07 9.82", "H 2.50 6.86 9.82", "H 5.94 6.56 9.77", "H -0.64 10.36 9.77", "H -0.65 2.76 9.77", "N 8.65 7.58 9.49", "N 2.07 11.37 9.49", "N 2.08 3.77 9.48", "Si 8.06 6.00 9.04", "Si 1.48 9.80 9.04", "Si 1.48 2.20 9.04", "Si 7.67 8.97 9.04", "Si 1.09 5.17 9.04", "Si 7.67 1.37 9.04", "N -4.45 10.31 8.94", "N 8.71 2.71 8.94", "N 2.13 6.51 8.94", "N 6.40 6.20 8.94", "N -0.18 10.00 8.94", "N -0.18 2.41 8.94", "H -2.55 8.34 8.31", "H 10.60 0.75 8.31", "H 4.01 4.55 8.31", "N 4.37 7.62 7.66", "N 4.37 0.02 7.66", "N 10.95 3.82 7.66", "Si -3.93 11.21 7.58", "Si 9.23 3.61 7.58", "Si 2.65 7.41 7.58", "N 1.99 1.43 7.58", "N 8.57 5.23 7.58", "N 1.99 9.03 7.58", "N 0.21 5.18 7.56", "N 6.79 8.98 7.55", "N 6.79 1.38 7.55", "Si 5.41 6.23 7.55", "Si -1.17 10.03 7.55", "Si -1.17 2.43 7.55", "Si 5.07 9.16 7.53", "Si -1.51 5.37 7.53", "Si 5.07 1.57 7.53", "N 4.42 4.87 7.44", "N -2.15 8.66 7.44", "N 11.00 1.07 7.44", "N 2.19 3.81 6.15", "N -4.39 7.61 6.15", "N 8.77 0.01 6.15", "N -4.43 10.42 6.11", "N 2.15 6.62 6.11", "N 8.73 2.82 6.11", "Si 1.51 2.22 6.11", "Si 1.51 9.82 6.11", "Si 8.09 6.02 6.11", "Si 1.16 5.19 6.10", "Si 7.74 8.99 6.10", "Si 7.74 1.40 6.10", "Si -2.67 7.80 6.09", "Si 3.91 4.00 6.09", "Si 10.49 0.20 6.09", "N 6.37 6.22 6.09", "N -1.97 6.20 6.09", "N 4.61 10.00 6.09", "N -0.21 10.02 6.09", "N -0.21 2.42 6.09", "N 4.61 2.41 6.09"]}, "run_times": ["r²SCAN+rVV10 relaxation of the starting surface in our DFT code, with other functionals' single points (141 atoms): 465 s on 16 vCPUs (AMD EPYC).", "r²SCAN+rVV10 relaxations of a gas in our DFT code, with other functionals' single points, 5 runs (2 to 5 atoms): 56 to 1,851 s each on 8 vCPUs (AMD EPYC).", "relaxations with the treatment undone, on the learned potential PET-MAD-S (1.6): 163 s on 16 vCPUs (AMD EPYC 9755).", "HSE06 single points in our DFT code, from r²SCAN+rVV10's states, 2 runs (141 to 142 atoms): 1,055 to 1,521 s each on 32 vCPUs (AMD EPYC 9755, Intel Xeon).", "basin hopping on the learned potentials PET-MAD-XS and PET-MAD-S (1.6), 5 runs (147 atoms): 4,123 to 5,731 s each on 16 vCPUs (AMD EPYC, Intel Xeon).", "random changes to structures, with no calculation, 2 runs: 11 to 12 s each on 4 vCPUs (AMD EPYC).", "relaxations with a learned potential, and not DFT, 4 runs (147 atoms): 2 to 36 s each on one shared H100.", "r²SCAN+rVV10 relaxations of a coverage's candidates in our DFT code, with other functionals' single points (147 atoms): 2,367 s on 16 vCPUs (Intel Xeon 6975P-C).", "r²SCAN+rVV10 relaxations of the surfaces that products leave behind, in our DFT code, with other functionals' single points (142 atoms): 1,139 s on 16 vCPUs (Intel Xeon)."]}